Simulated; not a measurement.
{"formula": "Cr3CoPd12", "space_group": "P4/mmm", "property": "magnetic ground state among collinear orders", "method": {"name": "r²SCAN", "program": "dft", "known_error": "On metals of V to Ni other than oxides and halides in our tests, it told rightly whether a magnet has a net moment or is an antiferromagnet in 82 of 96, made strong magnets' net moments 14% too large on average, and gave moments to 13 of 22 that have no magnetic order. Its competing phases and elements may have used any of our builds. Put on one zero, their energies agreed within 0.13 meV per atom in nine of ten, but about one magnetic run in fifty ended in another state."}, "notes": ["The moments are spins alone, and a site's is that within a sphere whose radius is about 0.4 of its atom's shortest bond.", "A label such as Cr1 counts that element's sites, in the structure's order.", "r²SCAN puts the magnetic metals Cr, Fe and Co too low in energy beside many of their compounds, so one that has been made can seem unstable, most of all where that element is among its competing phases.", "Plain r²SCAN's moments in the antiferromagnetic metals that we tested were about right where the measured ones are large, but 1 to 2 μB too high where those are about 2 μB or less. Plain r²SCAN also gives moments, small or large, to many metals that have no magnetic order."], "caution": "Some of these results are doubtful; see the notes after them.", "values": {"magnetic_order": "antiferromagnetic", "kind_of_order_is_decided_in_this_method": true, "net_moment_μB_per_formula_unit": 0.0, "site_moments_μB": {"Cr1": [3.44, -3.44], "Cr2": [3.39, -3.39], "Co": [2.34, -2.34]}, "list_of_orders": [{"order": "the ground state's order (spins opposed in none of the Co–Cr2 pairs at 3.85 Å, all of the Cr1–Cr1 pairs at 3.88 Å and all of the Cr1–Cr2 pairs at 3.89 Å)", "energy_meV_per_magnetic_atom": -110}, {"order": "spins opposed in all of the Co–Cr2 pairs at 3.85 Å, all of the Cr1–Cr1 pairs at 3.88 Å and all of the Cr1–Cr2 pairs at 3.89 Å", "energy_meV_per_magnetic_atom": -82}, {"order": "spins opposed in none of the Co–Cr2 pairs at 3.85 Å, all of the Cr1–Cr1 pairs at 3.88 Å and none of the Cr1–Cr2 pairs at 3.89 Å", "energy_meV_per_magnetic_atom": -33}, {"order": "Co opposed to Cr (spins opposed in all of the Co–Cr2 pairs at 3.85 Å, none of the Cr1–Cr1 pairs at 3.88 Å and none of the Cr1–Cr2 pairs at 3.89 Å)", "energy_meV_per_magnetic_atom": -17.6}, {"order": "parallel spins", "energy_meV_per_magnetic_atom": 0}]}, "structure": {"cell": {"a": 3.898, "c": 15.4}, "sites": [["Cr", "1a", 0, 0, 0], ["Cr", "2g", 0, 0, 0.2531], ["Co", "1b", 0, 0, 0.5], ["Pd", "1c", 0.5, 0.5, 0], ["Pd", "1d", 0.5, 0.5, 0.5], ["Pd", "2h", 0.5, 0.5, 0.2524], ["Pd", "4i", 0, 0.5, 0.1264], ["Pd", "4i", 0, 0.5, 0.3783]], "relaxed_in": "r²SCAN", "starting_structure": "a calculated one from the Alexandria database"}, "ground_state": {"method": "r²SCAN", "program": "dft", "energy_above_hull_meV_per_atom": 11}, "notes_on_the_results": {"notes": ["By their coarse meshes of k-points, the list's energies can be several meV off.", "Spins are parallel out to 3.80 Å, and opposed in all of the Co–Co pairs at 3.90 Å and in all of the Cr1–Cr1 pairs at 3.90 Å.", "This is the lowest state found from 13 collinear starts. The list's distances and energies, per Cr or Co atom, are from rougher runs with fewer k-points, on the structure relaxed from parallel spins. With the two compared states relaxed and with the full k-points, this state lies 110 meV per Cr or Co atom below parallel spins. The list leaves out further states, from −16.7 up."]}}